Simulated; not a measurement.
{"series": "In adatoms on faces of W", "what_changes": "the face", "about": "These values are gathered from the members' own records, and the series may have further members that aren't given here. A pair of members is compared in the methods that have both. The methods disagree on it if two put it in opposite orders, each by more than any stated margin, and it's otherwise too close to tell if one is within that margin. Signs are counted likewise. A percentage is null where the mean size is within the margin. Agreement between methods doesn't show that they're right.", "quantities": [{"quantity": "barrier for hopping, in the easiest direction, in eV", "methods_and_checks": ["Plane-wave PAW in the DFT code. Sites and paths were searched on a learned potential that was corrected to each member's first method, and were converged in every semilocal one, while any hybrid's values are single points. A barrier for hopping is the highest saddle on the lowest route that was found from the adatom's lowest site to a copy of it, less that site's energy. On flat faces, mostly of metals, r²SCAN+rVV10's barriers have a median error of 26% against 87 measurements, which misses our mark of 20%."], "members": [{"member": "W(100)", "note": "Its own record lists a doubt.", "r²SCAN+rVV10": 0.835, "PBEsol": 0.824, "RPBE": 0.606}, {"member": "W(110)", "r²SCAN+rVV10": 0.299, "PBEsol": 0.273, "RPBE": 0.186}, {"member": "W(211)", "note": "Its own record lists a doubt.", "PBEsol": 0.265, "r²SCAN+rVV10": 0.269, "RPBE": 0.196}], "agreement": {"margin": 0.02, "all methods": {"on_each_member's_sign": {"agree": 3, "disagree": 0}, "on_each_pair's_order": {"agree": 2, "disagree": 0, "too_close_to_tell": 1}}, "PBEsol against r²SCAN+rVV10": {"on_each_member's_sign": {"agree": 3, "disagree": 0}, "on_each_pair's_order": {"agree": 2, "disagree": 0, "too_close_to_tell": 1}, "mean_difference": -0.0137, "mean_absolute_difference_as_percent_of_the_mean_size": 2.9, "mean_absolute_difference_in_changes_between_members_as_percent_of_their_mean_size": 3.9}, "RPBE against r²SCAN+rVV10": {"on_each_member's_sign": {"agree": 3, "disagree": 0}, "on_each_pair's_order": {"agree": 2, "disagree": 0, "too_close_to_tell": 1}, "mean_difference": -0.138, "mean_absolute_difference_as_percent_of_the_mean_size": 29.6, "mean_absolute_difference_in_changes_between_members_as_percent_of_their_mean_size": 27.6}}}, {"quantity": "barrier for hopping, in any other direction, in eV", "methods_and_checks": ["Plane-wave PAW in the DFT code. Sites and paths were searched on a learned potential that was corrected to each member's first method, and were converged in every semilocal one, while any hybrid's values are single points. A barrier for hopping is the highest saddle on the lowest route that was found from the adatom's lowest site to a copy of it, less that site's energy. On flat faces, mostly of metals, r²SCAN+rVV10's barriers have a median error of 26% against 87 measurements, which misses our mark of 20%."], "members": [{"member": "W(100)", "note": "Its own record lists a doubt.", "r²SCAN+rVV10": 1.193, "PBEsol": 1.168, "RPBE": 0.886}, {"member": "W(211)", "note": "Its own record lists a doubt.", "PBEsol": 1.237, "r²SCAN+rVV10": 1.26, "RPBE": 0.927}], "agreement": {"margin": 0.02, "all methods": {"on_each_member's_sign": {"agree": 2, "disagree": 0}, "on_each_pair's_order": {"agree": 1, "disagree": 0}}, "PBEsol against r²SCAN+rVV10": {"on_each_member's_sign": {"agree": 2, "disagree": 0}, "on_each_pair's_order": {"agree": 1, "disagree": 0}, "mean_difference": -0.024, "mean_absolute_difference_as_percent_of_the_mean_size": 2.0, "mean_absolute_difference_in_changes_between_members_as_percent_of_their_mean_size": 3.0}, "RPBE against r²SCAN+rVV10": {"on_each_member's_sign": {"agree": 2, "disagree": 0}, "on_each_pair's_order": {"agree": 1, "disagree": 0}, "mean_difference": -0.32, "mean_absolute_difference_as_percent_of_the_mean_size": 26.1, "mean_absolute_difference_in_changes_between_members_as_percent_of_their_mean_size": 38.8}}}, {"quantity": "adsorption energy, in eV", "methods_and_checks": ["Plane-wave PAW in the DFT code. Sites and paths were searched on a learned potential that was corrected to each member's first method, and were converged in every semilocal one, while any hybrid's values are single points. An adsorption energy is from the clean slab and the free atom, and is negative where the atom binds. Against 26 measured adsorption energies of metal atoms, nearly all on metals, r²SCAN+rVV10's median error is 26% (0.53 eV; always guessing the measured median gives 15%), and it binds too strongly in 21. That misses our mark of 10%."], "members": [{"member": "W(100)", "note": "Its own record lists a doubt.", "r²SCAN+rVV10": -4.053, "PBEsol": -3.992, "RPBE": -3.042}, {"member": "W(110)", "r²SCAN+rVV10": -3.404, "PBEsol": -3.367, "RPBE": -2.606}, {"member": "W(211)", "note": "Its own record lists a doubt.", "PBEsol": -4.019, "r²SCAN+rVV10": -4.062, "RPBE": -3.099}], "agreement": {"margin": 0.02, "all methods": {"on_each_member's_sign": {"agree": 3, "disagree": 0}, "on_each_pair's_order": {"agree": 2, "disagree": 0, "too_close_to_tell": 1}}, "PBEsol against r²SCAN+rVV10": {"on_each_member's_sign": {"agree": 3, "disagree": 0}, "on_each_pair's_order": {"agree": 2, "disagree": 0, "too_close_to_tell": 1}, "mean_difference": 0.047, "mean_absolute_difference_as_percent_of_the_mean_size": 1.2, "mean_absolute_difference_in_changes_between_members_as_percent_of_their_mean_size": 3.6}, "RPBE against r²SCAN+rVV10": {"on_each_member's_sign": {"agree": 3, "disagree": 0}, "on_each_pair's_order": {"agree": 2, "disagree": 0, "too_close_to_tell": 1}, "mean_difference": 0.924, "mean_absolute_difference_as_percent_of_the_mean_size": 24.1, "mean_absolute_difference_in_changes_between_members_as_percent_of_their_mean_size": 32.4}}}]}